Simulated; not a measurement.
{"formula": "C14S4F8", "space_group": "P2_1/c", "property": "electric field gradients and quadrupole couplings", "method": {"name": "r²SCAN+rVV10", "program": "dft", "known_error": "In our tests on 74 crystals, 83 quadrupole couplings of various elements lay typically 10% from the measured ones, and within 25% four times in five, though small ones can be far off."}, "notes": ["The gradients are for atoms at rest. Vzz is the tensor's principal value of largest size. A coupling is the size of eQVzz/h, for the isotope's tabulated quadrupole moment Q (Stone, IAEA, INDC(NDS)-0833, 2021). A site's number counts its element's sites in the structure's order.", "The remaining notes are on the crystal's structure and ground state.", "In a crystal of molecules, the gap in r²SCAN+rVV10 was typically 35 to 45% narrower than by G₀W₀ in our tests."], "structure": {"cell": {"a": 12.343, "b": 3.867, "c": 14.665, "beta": 98.49}, "sites": [["C", "4e", 0.0185, 0.0115, 0.4592], ["C", "4e", 0.1875, 0.507, 0.1296], ["C", "4e", 0.226, 0.0161, 0.5447], ["C", "4e", 0.2526, 0.6633, 0.2035], ["C", "4e", 0.3285, 0.6182, 0.0361], ["C", "4e", 0.3554, 0.7071, 0.6947], ["C", "4e", 0.3935, 0.7285, 0.6105], ["S", "4e", 0.0561, 0.1445, 0.6438], ["S", "4e", 0.1452, 0.198, 0.4473], ["F", "4e", 0.2172, 0.6969, 0.2845], ["F", "4e", 0.3662, 0.6058, 0.9557], ["F", "4e", 0.4157, 0.5546, 0.766], ["F", "4e", 0.4901, 0.5946, 0.6009]], "relaxed_in": "r²SCAN+rVV10", "starting_structure": "a measured one from the Crystallography Open Database"}, "values": {"sites": {"C1": {"Vzz_1e21_V_per_m2": 1.85, "asymmetry": 0.16}, "C2": {"Vzz_1e21_V_per_m2": -1.39, "asymmetry": 0.52}, "C3": {"Vzz_1e21_V_per_m2": -1.39, "asymmetry": 0.5}, "C4": {"Vzz_1e21_V_per_m2": 3.85, "asymmetry": 0.63}, "C5": {"Vzz_1e21_V_per_m2": 3.83, "asymmetry": 0.63}, "C6": {"Vzz_1e21_V_per_m2": 4.05, "asymmetry": 0.52}, "C7": {"Vzz_1e21_V_per_m2": 3.92, "asymmetry": 0.56}, "S1": {"Vzz_1e21_V_per_m2": -25.5, "asymmetry": 0.71, "Vzz_axis": "at 87° to its shortest bond (to C)", "isotope": "33S", "quadrupole_coupling_size_MHz": 42.9, "highest_NQR_line_MHz": 23.2}, "S2": {"Vzz_1e21_V_per_m2": -25.6, "asymmetry": 0.72, "Vzz_axis": "at 87° to its shortest bond (to C)", "isotope": "33S", "quadrupole_coupling_size_MHz": 43.0, "highest_NQR_line_MHz": 23.3}, "F1": {"Vzz_1e21_V_per_m2": 28.6, "asymmetry": 0.16}, "F2": {"Vzz_1e21_V_per_m2": 28.7, "asymmetry": 0.15}, "F3": {"Vzz_1e21_V_per_m2": 29.0, "asymmetry": 0.15}, "F4": {"Vzz_1e21_V_per_m2": 29.1, "asymmetry": 0.15}}}, "ground_state": {"method": "r²SCAN+rVV10", "program": "dft", "energy_above_hull_meV_per_atom": 339, "magnetic_order": "none"}, "notes_on_the_results": {"notes": ["By Löwdin's projections, S1's p orbital along the axis of Vzz holds 1.80 electrons, and the two across it 1.11 each on average; S2's p orbital along the axis of Vzz holds 1.80 electrons, and the two across it 1.11 each on average. These counts move charge from anions to cations, so they compare only between sites with like neighbours, and to about 0.03 electron. In our tests such counts followed large changes of a gradient, but not always those of about 10%.", "The remaining notes are on the crystal's structure and ground state.", "Its volume ends 5% smaller than in the measured structure from which it began. The calculation leaves out thermal and zero-point expansion."]}, "run_times": {"this_property": ["r²SCAN+rVV10 single point with electric field gradients (52 atoms, 60 k-points): 36 s on 16 vCPUs (Intel Xeon).", "r²SCAN+rVV10 single point (52 atoms, 60 k-points): 42 s on 16 vCPUs (Intel Xeon).", "Together these used 21 vCPU-minutes."]}}